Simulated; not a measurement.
{"formula": "LaAu4As", "space_group": "F-43m", "property": "optical response and colour of a metal", "method": {"name": "r²SCAN", "program": "dft", "known_error": "In our tests on 21 metals, its reflectance near 633 nm missed the measured one by 4 percentage points in the median, but by 19 to 28 in copper, TiN and AuAl₂, and in an earlier test by 38 in VN."}, "notes": ["The spectrum is that of independent particles, without local fields or spin–orbit coupling. The free electrons' damping isn't calculated, but taken as 0.1 eV. The transitions between bands are smeared by 0.1 eV, and their lifetimes, which would smooth peaks and dips, are left out.", "A reflectance is a flat surface's at normal incidence, and the colour is that of its mirror reflection in daylight. They and ε are means over polarisations. The film is free-standing and has that mean ε, and the sunlight is AM1.5G. The sphere is far smaller than the wavelength, and a value for a range is a mean over photon energy. The dip is the lowest clear local minimum from 390 to 750 nm, and its place is only rough.", "r²SCAN puts the filled d bands of Au too high, so any transitions from them begin too low, in a true metal by some tenths of an eV. r²SCAN misplaces the f levels of La, so the transitions from or to them are unreliable."], "caution": "Some of these results are doubtful; see the notes after them.", "structure": {"cell": {"a": 7.942}, "sites": [["La", "4a", 0, 0, 0], ["Au", "16e", 0.6247, 0.6247, 0.6247], ["As", "4c", 0.25, 0.25, 0.25]], "relaxed_in": "r²SCAN", "starting_structure": "a calculated one from the Alexandria database"}, "values": {"unscreened_plasma_energy_of_free_electrons_eV": null, "lowest_plasmon_eV": null, "interband_onset_eV": null, "reflectance_percent": {"450 nm": 53, "550 nm": 58, "633 nm": 55, "650 nm": 56}, "permittivity_at_633_nm": {"ε1": 4.1, "ε2": 25}, "dip_in_reflectance": {"wavelength_nm": 600, "reflectance_percent": 52}, "interband_ε2": {"0.5 eV": 25, "0.75 eV": 30, "1 eV": 28, "1.25 eV": 26, "1.5 eV": 46, "2 eV": 24, "3 eV": 16, "5 eV": 7.3}, "colour_CIELAB": {"L*": 80, "a*": -7, "b*": 2, "C*": 7}, "sunlight_absorbed_by_an_opaque_piece_percent": 43, "daylight_through_a_10_nm_film_percent": 16, "absorption_of_a_small_sphere_in_water_um2_per_um3": {"400 to 700 nm": 13, "700 to 1350 nm": 2.8}, "mean_interband_ε2_from_800_to_2500_nm": 30}, "ground_state": {"method": "r²SCAN", "program": "dft", "energy_above_hull_meV_per_atom": 145, "magnetic_order": "none"}, "notes_on_the_results": {"notes": ["In this method it is a semimetal, whose few free carriers depend on how the Fermi level is smeared. Their plasma energy comes out about 0.6 eV, which is too rough to count as a value, and the plasmon gets none either.", "Up to 8 eV, the mean ε₂ of the transitions between bands has local peaks of 34 at 0.9 eV, 46 at 1.5 eV, 31 at 2.3 eV and 15 at 3.7 eV. It is already over 1 at 0.3 eV, the lowest energy that is looked at, so no onset is given.", "Between 0.5 and 5 eV, a small sphere of it in water absorbs with its most prominent peak at 3.40 eV, where its cross-section for each volume is 33 μm² per μm³ and ε is −1.1 + 10i. By 5 eV that cross-section has risen further, to 74. The sphere's plasmon needs ε₁ near −3.5 and a small ε₂.", "The remaining notes are on the crystal's structure and ground state.", "The ground state's bands, in r²SCAN, touch or overlap only slightly, and that functional can close a real gap."]}, "run_times": {"this_property": ["r²SCAN single point with independent-particle optics (6 atoms, 7×7×7 k-mesh, 100 bands, k·p interpolation between the k-points): 39 s on 4 vCPUs (Intel Xeon)."]}}